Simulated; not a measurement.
{"material": "amorphous Nb₀.₉Sr₀.₁O₂.₃₅ on GaN", "family": "amorphous insulators on GaN and silicon carbide", "design": {"channel": "GaN", "host": "Nb", "guest": "Sr", "share": 0.1, "nitrogen": 0}, "what": "one periodic stack of amorphous Nb₀.₉Sr₀.₁O₂.₃₅ and GaN(0001), with two interfaces", "formula": "Ga120Nb28Sr3H18N120O82", "method": "Quenched from the melt with the learned potential PET-MAD, and partly relaxed in r²SCAN with the channel's inner planes held. The barriers use this stack's line-up, HSE06 edges for the channel, and dielectric-dependent PBE0 edges for the vibrating glass. The channel is two mirrored halves, whose backs are capped with hydrogen and face each other across a gap.", "check_against_measurements": {"summary": "Barriers for holes were compared with 18 photoemission values from three groups, mostly of simple oxides on GaN. A change of insulator within one group's values was 0.63 eV off, against 1.03 eV for predicting no change, but among the metal oxides alone it was hardly better than predicting no change. Barriers for electrons failed the same check (1.6 eV off, no better than no change), and oxynitrides, the interface's own dipole and the other properties are unchecked.", "properties": {"barrier for holes": {"bar": "missed, with an error in a change of 0.63 eV, where 0.5 was allowed and predicting no change gives 1.03", "least_change_taken_as_resolved": "0.65 eV"}}, "failed": {"barrier for electrons": "an error in a change of 1.63 eV, against a bar of 0.50 and 1.60 for predicting no change"}}, "known_limit": "Against 12 measured cases on GaN and SiC, ten of this method's conduction edges were within about 0.8 eV, as often high as low. MgO's was about 3 eV too low, and that of an oxide of Al and Ti 1.5 eV too high. So a change in the barrier for electrons between insulators was no better than predicting none.", "caveats": ["By our own rule, a cell is partly crystallised if its cations' strongest Bragg peak is over half a perfect crystal's. Glassy ones have 0.15 to 0.4 of it, and some lie between.", "The hybrid's gaps of these glasses can miss those of real films by about 2 eV either way. Silica's is 9.9 eV against a measured 8.9 (Afanas'ev and Stesmans, 2000), and MgO's barriers on GaN are 2.3 eV for holes and 0.1 for electrons, against a measured 1.2 and 2.8 (Supardan and colleagues, 2019)."], "quench_ps": 13.8, "partly_crystallised": false, "strongest_bragg_peak_of_the_cations": 0.283, "barriers_ev": {"electrons": 0.922, "holes": 1.173}, "r2scan_gap_at_one_k_point_ev": 2.149, "largest_force_left_ev_angstrom": 0.087, "structure_from_learned_potential": {"lattice_angstrom": [[9.567, 5.524, 0.0], [-9.567, 5.524, 0.0], [0.0, 0.0, 50.345]], "sites_fractional": [["Ga", 0.0036, 0.503, 0.5575], ["Ga", 0.1719, 0.8336, 0.5582], ["Ga", 0.9994, 0.0016, 0.5568], ["Ga", 0.168, 0.3359, 0.5572], ["Ga", 0.3361, 0.6661, 0.5568], ["Ga", 0.336, 0.1635, 0.5574], ["Ga", 0.4982, 0.4984, 0.5559], ["Ga", 0.6647, 0.831, 0.5539], ["Ga", 0.5017, 0.9962, 0.5571], ["Ga", 0.6694, 0.3349, 0.5563], ["Ga", 0.8326, 0.6706, 0.5596], ["Ga", 0.837, 0.1697, 0.5572], ["N", 0.1698, 0.6684, 0.5444], ["N", 0.3356, 0.9983, 0.5442], ["N", 0.169, 0.1672, 0.5457], ["N", 0.3327, 0.4992, 0.5434], ["N", 0.4992, 0.8319, 0.543], ["N", 0.5004, 0.3311, 0.5446], ["N", 0.6671, 0.6632, 0.544], ["N", 0.8337, 0.0015, 0.5438], ["N", 0.6676, 0.166, 0.545], ["N", 0.8363, 0.5059, 0.5456], ["N", 0.003, 0.8342, 0.5461], ["N", 0.0023, 0.3365, 0.544], ["Ga", 0.1673, 0.6671, 0.5059], ["Ga", 0.3334, 0.9992, 0.5058], ["Ga", 0.1673, 0.1671, 0.5062], ["Ga", 0.3329, 0.5001, 0.5054], ["Ga", 0.4991, 0.833, 0.505], ["Ga", 0.4998, 0.3327, 0.5057], ["Ga", 0.6671, 0.6656, 0.5054], ["Ga", 0.8337, 0.001, 0.5053], ["Ga", 0.6667, 0.1661, 0.5059], ["Ga", 0.8344, 0.5017, 0.5063], ["Ga", 0.0005, 0.8329, 0.5065], ["Ga", 0.0006, 0.3342, 0.5057], ["N", 0.0, 0.5, 0.493], ["N", 0.1667, 0.8333, 0.493], ["N", 0.0, 0.0, 0.493], ["N", 0.1667, 0.3333, 0.493], ["N", 0.3333, 0.6667, 0.493], ["N", 0.3333, 0.1667, 0.493], ["N", 0.5, 0.5, 0.493], ["N", 0.6667, 0.8333, 0.493], ["N", 0.5, 0.0, 0.493], ["N", 0.6667, 0.3333, 0.493], ["N", 0.8333, 0.6667, 0.493], ["N", 0.8333, 0.1667, 0.493], ["Ga", 0.0, 0.5, 0.4541], ["Ga", 0.1667, 0.8333, 0.4541], ["Ga", 0.0, 0.0, 0.4541], ["Ga", 0.1667, 0.3333, 0.4541], ["Ga", 0.3333, 0.6667, 0.4541], ["Ga", 0.3333, 0.1667, 0.4541], ["Ga", 0.5, 0.5, 0.4541], ["Ga", 0.6667, 0.8333, 0.4541], ["Ga", 0.5, 0.0, 0.4541], ["Ga", 0.6667, 0.3333, 0.4541], ["Ga", 0.8333, 0.6667, 0.4541], ["Ga", 0.8333, 0.1667, 0.4541], ["N", 0.1667, 0.6667, 0.4414], ["N", 0.3333, 1.0, 0.4414], ["N", 0.1667, 0.1667, 0.4414], ["N", 0.3333, 0.5, 0.4414], ["N", 0.5, 0.8333, 0.4414], ["N", 0.5, 0.3333, 0.4414], ["N", 0.6667, 0.6667, 0.4414], ["N", 0.8333, 1.0, 0.4414], ["N", 0.6667, 0.1667, 0.4414], ["N", 0.8333, 0.5, 0.4414], ["N", 0.0, 0.8333, 0.4414], ["N", 1.0, 0.3333, 0.4414], ["Ga", 0.1667, 0.6667, 0.4025], ["Ga", 0.3333, 1.0, 0.4025], ["Ga", 0.1667, 0.1667, 0.4025], ["Ga", 0.3333, 0.5, 0.4025], ["Ga", 0.5, 0.8333, 0.4025], ["Ga", 0.5, 0.3333, 0.4025], ["Ga", 0.6667, 0.6667, 0.4025], ["Ga", 0.8333, 1.0, 0.4025], ["Ga", 0.6667, 0.1667, 0.4025], ["Ga", 0.8333, 0.5, 0.4025], ["Ga", 0.0, 0.8333, 0.4025], ["Ga", 1.0, 0.3333, 0.4025], ["N", 0.0, 0.5, 0.3898], ["N", 0.1667, 0.8333, 0.3898], ["N", 0.0, 0.0, 0.3898], ["N", 0.1667, 0.3333, 0.3898], ["N", 0.3333, 0.6667, 0.3898], ["N", 0.3333, 0.1667, 0.3898], ["N", 0.5, 0.5, 0.3898], ["N", 0.6667, 0.8333, 0.3898], ["N", 0.5, 0.0, 0.3898], ["N", 0.6667, 0.3333, 0.3898], ["N", 0.8333, 0.6667, 0.3898], ["N", 0.8333, 0.1667, 0.3898], ["Ga", 0.0, 0.5, 0.351], ["Ga", 0.1667, 0.8333, 0.351], ["Ga", 0.0, 0.0, 0.351], ["Ga", 0.1667, 0.3333, 0.351], ["Ga", 0.3333, 0.6667, 0.351], ["Ga", 0.3333, 0.1667, 0.351], ["Ga", 0.5, 0.5, 0.351], ["Ga", 0.6667, 0.8333, 0.351], ["Ga", 0.5, 0.0, 0.351], ["Ga", 0.6667, 0.3333, 0.351], ["Ga", 0.8333, 0.6667, 0.351], ["Ga", 0.8333, 0.1667, 0.351], ["N", 0.1667, 0.6667, 0.3382], ["N", 0.3333, 1.0, 0.3382], ["N", 0.1667, 0.1667, 0.3382], ["N", 0.3333, 0.5, 0.3382], ["N", 0.5, 0.8333, 0.3382], ["N", 0.5, 0.3333, 0.3382], ["N", 0.6667, 0.6667, 0.3382], ["N", 0.8333, 1.0, 0.3382], ["N", 0.6667, 0.1667, 0.3382], ["N", 0.8333, 0.5, 0.3382], ["N", 0.0, 0.8333, 0.3382], ["N", 1.0, 0.3333, 0.3382], ["H", 0.3333, 1.0, 0.318], ["H", 0.1667, 0.1667, 0.318], ["H", 0.3333, 0.5, 0.318], ["H", 0.5, 0.8333, 0.318], ["H", 0.6667, 0.6667, 0.318], ["H", 0.6667, 0.1667, 0.318], ["H", 0.8333, 0.5, 0.318], ["H", 0.0, 0.8333, 0.318], ["H", 1.0, 0.3333, 0.318], ["Ga", 0.9959, 0.5005, 0.0], ["Ga", 0.1592, 0.8296, 0.9999], ["Ga", 0.9968, 0.9987, 0.0024], ["Ga", 0.1649, 0.3329, 1.0], ["Ga", 0.3331, 0.6677, 0.9994], ["Ga", 0.326, 0.162, 0.0006], ["Ga", 0.5001, 0.4991, 0.9999], ["Ga", 0.6703, 0.8324, 0.9993], ["Ga", 0.4971, 1.0, 0.9985], ["Ga", 0.6602, 0.3318, 0.9996], ["Ga", 0.8314, 0.6648, 0.0008], ["Ga", 0.8314, 0.1645, 0.9996], ["N", 0.1656, 0.6663, 0.0123], ["N", 0.3288, 0.9953, 0.0124], ["N", 0.1647, 0.1679, 0.0136], ["N", 0.3319, 0.4999, 0.0117], ["N", 0.5019, 0.8352, 0.0112], ["N", 0.4929, 0.3294, 0.0128], ["N", 0.6649, 0.6648, 0.0135], ["N", 0.8307, 0.0001, 0.0134], ["N", 0.6651, 0.166, 0.0116], ["N", 0.827, 0.4953, 0.013], ["N", 0.9959, 0.8316, 0.0138], ["N", 0.9978, 0.3339, 0.012], ["Ga", 0.1668, 0.6668, 0.0513], ["Ga", 0.3329, 0.9992, 0.0513], ["Ga", 0.1671, 0.1673, 0.052], ["Ga", 0.3335, 0.5001, 0.0511], ["Ga", 0.5008, 0.834, 0.0507], ["Ga", 0.4993, 0.3331, 0.0515], ["Ga", 0.6666, 0.6667, 0.0516], ["Ga", 0.8325, 0.9998, 0.0518], ["Ga", 0.6666, 0.1666, 0.0509], ["Ga", 0.8322, 0.4991, 0.0515], ["Ga", 0.9995, 0.8328, 0.0521], ["Ga", 0.9996, 0.3334, 0.0512], ["N", 0.0, 0.5, 0.0643], ["N", 0.1667, 0.8333, 0.0643], ["N", 0.0, 0.0, 0.0643], ["N", 0.1667, 0.3333, 0.0643], ["N", 0.3333, 0.6667, 0.0643], ["N", 0.3333, 0.1667, 0.0643], ["N", 0.5, 0.5, 0.0643], ["N", 0.6667, 0.8333, 0.0643], ["N", 0.5, 0.0, 0.0643], ["N", 0.6667, 0.3333, 0.0643], ["N", 0.8333, 0.6667, 0.0643], ["N", 0.8333, 0.1667, 0.0643], ["Ga", 0.0, 0.5, 0.1032], ["Ga", 0.1667, 0.8333, 0.1032], ["Ga", 0.0, 0.0, 0.1032], ["Ga", 0.1667, 0.3333, 0.1032], ["Ga", 0.3333, 0.6667, 0.1032], ["Ga", 0.3333, 0.1667, 0.1032], ["Ga", 0.5, 0.5, 0.1032], ["Ga", 0.6667, 0.8333, 0.1032], ["Ga", 0.5, 0.0, 0.1032], ["Ga", 0.6667, 0.3333, 0.1032], ["Ga", 0.8333, 0.6667, 0.1032], ["Ga", 0.8333, 0.1667, 0.1032], ["N", 0.1667, 0.6667, 0.1159], ["N", 0.3333, 1.0, 0.1159], ["N", 0.1667, 0.1667, 0.1159], ["N", 0.3333, 0.5, 0.1159], ["N", 0.5, 0.8333, 0.1159], ["N", 0.5, 0.3333, 0.1159], ["N", 0.6667, 0.6667, 0.1159], ["N", 0.8333, 1.0, 0.1159], ["N", 0.6667, 0.1667, 0.1159], ["N", 0.8333, 0.5, 0.1159], ["N", 0.0, 0.8333, 0.1159], ["N", 1.0, 0.3333, 0.1159], ["Ga", 0.1667, 0.6667, 0.1548], ["Ga", 0.3333, 1.0, 0.1548], ["Ga", 0.1667, 0.1667, 0.1548], ["Ga", 0.3333, 0.5, 0.1548], ["Ga", 0.5, 0.8333, 0.1548], ["Ga", 0.5, 0.3333, 0.1548], ["Ga", 0.6667, 0.6667, 0.1548], ["Ga", 0.8333, 1.0, 0.1548], ["Ga", 0.6667, 0.1667, 0.1548], ["Ga", 0.8333, 0.5, 0.1548], ["Ga", 0.0, 0.8333, 0.1548], ["Ga", 1.0, 0.3333, 0.1548], ["N", 0.0, 0.5, 0.1675], ["N", 0.1667, 0.8333, 0.1675], ["N", 0.0, 0.0, 0.1675], ["N", 0.1667, 0.3333, 0.1675], ["N", 0.3333, 0.6667, 0.1675], ["N", 0.3333, 0.1667, 0.1675], ["N", 0.5, 0.5, 0.1675], ["N", 0.6667, 0.8333, 0.1675], ["N", 0.5, 0.0, 0.1675], ["N", 0.6667, 0.3333, 0.1675], ["N", 0.8333, 0.6667, 0.1675], ["N", 0.8333, 0.1667, 0.1675], ["Ga", 0.0, 0.5, 0.2064], ["Ga", 0.1667, 0.8333, 0.2064], ["Ga", 0.0, 0.0, 0.2064], ["Ga", 0.1667, 0.3333, 0.2064], ["Ga", 0.3333, 0.6667, 0.2064], ["Ga", 0.3333, 0.1667, 0.2064], ["Ga", 0.5, 0.5, 0.2064], ["Ga", 0.6667, 0.8333, 0.2064], ["Ga", 0.5, 0.0, 0.2064], ["Ga", 0.6667, 0.3333, 0.2064], ["Ga", 0.8333, 0.6667, 0.2064], ["Ga", 0.8333, 0.1667, 0.2064], ["N", 0.1667, 0.6667, 0.2191], ["N", 0.3333, 1.0, 0.2191], ["N", 0.1667, 0.1667, 0.2191], ["N", 0.3333, 0.5, 0.2191], ["N", 0.5, 0.8333, 0.2191], ["N", 0.5, 0.3333, 0.2191], ["N", 0.6667, 0.6667, 0.2191], ["N", 0.8333, 1.0, 0.2191], ["N", 0.6667, 0.1667, 0.2191], ["N", 0.8333, 0.5, 0.2191], ["N", 0.0, 0.8333, 0.2191], ["N", 1.0, 0.3333, 0.2191], ["H", 0.3333, 1.0, 0.2393], ["H", 0.1667, 0.1667, 0.2393], ["H", 0.3333, 0.5, 0.2393], ["H", 0.5, 0.8333, 0.2393], ["H", 0.6667, 0.6667, 0.2393], ["H", 0.6667, 0.1667, 0.2393], ["H", 0.8333, 0.5, 0.2393], ["H", 0.0, 0.8333, 0.2393], ["H", 1.0, 0.3333, 0.2393], ["O", 0.4922, 0.9628, 0.5935], ["O", 0.9377, 0.1065, 0.8503], ["O", 0.1299, 0.1093, 0.6924], ["O", 0.8741, 0.4419, 0.8148], ["O", 0.1666, 0.6837, 0.8683], ["O", 0.1484, 0.657, 0.923], ["O", 0.8196, 0.7126, 0.5958], ["Nb", 0.6553, 0.6636, 0.9427], ["O", 0.1758, 0.2549, 0.8772], ["Nb", 0.4885, 0.3795, 0.6707], ["O", 0.7878, 0.1783, 0.8782], ["O", 0.7643, 0.6346, 0.9179], ["Nb", 0.9491, 0.6228, 0.9384], ["O", 0.0331, 0.816, 0.6931], ["O", 0.401, 0.2879, 0.9184], ["O", 0.1742, 0.4951, 0.633], ["O", 0.1293, 0.6681, 0.8146], ["Nb", 0.4813, 0.166, 0.9425], ["O", 0.9926, 0.2567, 0.9118], ["Nb", 0.2229, 0.8321, 0.896], ["O", 0.3524, 0.6613, 0.5934], ["O", 0.7745, 0.3538, 0.7617], ["O", 0.472, 0.6483, 0.6348], ["Nb", 0.0406, 0.2034, 0.8161], ["O", 0.1989, 0.9279, 0.7842], ["Nb", 0.9899, 0.2619, 0.8727], ["O", 0.594, 0.193, 0.912], ["O", 0.5288, 0.5145, 0.9637], ["O", 0.6914, 0.9101, 0.6342], ["O", 0.2711, 0.4833, 0.9118], ["Nb", 0.1441, 0.7416, 0.7803], ["O", 0.3908, 0.8251, 0.9043], ["O", 0.6886, 0.3974, 0.8688], ["O", 0.6102, 0.3077, 0.9637], ["O", 0.8591, 0.4583, 0.9172], ["O", 0.8322, 0.6544, 0.9642], ["O", 0.0873, 0.0533, 0.8163], ["O", 0.4631, 0.2197, 0.6805], ["O", 0.0485, 0.673, 0.6426], ["O", 0.0846, 0.4767, 0.7701], ["Sr", 0.9903, 0.9302, 0.8704], ["Nb", 0.516, 0.5213, 0.7266], ["O", 0.3604, 0.3589, 0.6414], ["O", 0.3024, 0.0034, 0.9223], ["O", 0.7118, 0.8235, 0.9641], ["O", 0.3539, 0.8245, 0.6337], ["O", 0.488, 0.0269, 0.9622], ["Nb", 0.1404, 0.9775, 0.9417], ["O", 0.4046, 0.2097, 0.7955], ["O", 0.0891, 0.3597, 0.8377], ["O", 0.8561, 0.3349, 0.6388], ["O", 0.3411, 0.1197, 0.5932], ["O", 0.9216, 0.8795, 0.647], ["Nb", 0.9991, 0.3054, 0.6198], ["Nb", 0.2066, 0.5526, 0.7386], ["O", 0.8501, 0.1492, 0.9629], ["Nb", 0.0171, 0.5802, 0.8462], ["Nb", 0.3514, 0.9998, 0.6174], ["O", 0.0601, 0.0607, 0.9193], ["Nb", 0.5169, 0.8201, 0.6178], ["O", 0.6498, 0.4377, 0.6455], ["O", 0.6527, 0.8221, 0.5901], ["O", 0.6666, 0.5914, 0.7483], ["O", 0.1707, 0.3499, 0.5941], ["O", 0.1992, 0.8313, 0.5953], ["O", 0.8962, 0.1949, 0.794], ["Nb", 0.2246, 0.2406, 0.7215], ["O", 0.9819, 0.5244, 0.9644], ["O", 0.3013, 0.1291, 0.9636], ["O", 0.6837, 0.3479, 0.5927], ["O", 0.0277, 0.527, 0.5937], ["O", 0.5306, 0.1341, 0.6329], ["O", 0.1823, 0.1099, 0.7491], ["O", 0.1482, 0.3151, 0.9628], ["O", 0.6249, 0.5259, 0.696], ["O", 0.4121, 0.3467, 0.7426], ["Nb", 0.6861, 0.3132, 0.6279], ["O", 0.9779, 0.6619, 0.7641], ["O", 0.4861, 0.4817, 0.8731], ["O", 0.4615, 0.4748, 0.5916], ["O", 0.1863, 0.2754, 0.791], ["O", 0.0192, 0.0212, 0.966], ["Nb", 0.8267, 0.8634, 0.6139], ["O", 0.2733, 0.7305, 0.7571], ["Nb", 0.3345, 0.6656, 0.9266], ["Sr", 0.6202, 0.426, 0.7864], ["O", 0.7456, 0.7614, 0.8655], ["O", 0.9542, 0.4215, 0.8701], ["O", 0.1123, 0.822, 0.9639], ["O", 0.0096, 0.1833, 0.6393], ["O", 0.3397, 0.6784, 0.9629], ["Nb", 0.7529, 0.3182, 0.8921], ["O", 0.9082, 0.6544, 0.8537], ["O", 0.8697, 0.2014, 0.5927], ["O", 0.1435, 0.3411, 0.7309], ["O", 0.6474, 0.5585, 0.8247], ["O", 0.1036, 0.5684, 0.7142], ["Nb", 0.1551, 0.6567, 0.6198], ["O", 0.4, 0.6043, 0.7292], ["O", 0.9617, 0.997, 0.5932], ["O", 0.3556, 0.386, 0.6963], ["O", 0.046, 0.8107, 0.9151], ["Nb", 0.0793, 0.9507, 0.6699], ["Nb", 0.9044, 0.3688, 0.7847], ["Nb", 0.3429, 0.4768, 0.617], ["O", 0.2143, 0.9407, 0.8709], ["Nb", 0.3393, 0.3734, 0.8959], ["O", 0.2297, 0.9883, 0.646], ["Sr", 0.8833, 0.6034, 0.7196], ["Nb", 0.0045, 0.1743, 0.944], ["O", 0.5228, 0.6842, 0.9224], ["Nb", 0.6828, 0.5819, 0.8592], ["Nb", 0.2261, 0.1176, 0.7873]]}, "structure_after_r2scan": {"lattice_angstrom": [[9.567, 5.524, 0.0], [-9.567, 5.524, 0.0], [0.0, 0.0, 50.345]], "sites_fractional": [["Ga", 0.0031, 0.5024, 0.5576], ["Ga", 0.171, 0.8329, 0.5583], ["Ga", 0.9986, 0.0007, 0.5568], ["Ga", 0.1675, 0.3352, 0.5572], ["Ga", 0.3353, 0.6653, 0.5569], ["Ga", 0.3355, 0.163, 0.5575], ["Ga", 0.4983, 0.4983, 0.556], ["Ga", 0.6639, 0.8307, 0.5539], ["Ga", 0.5009, 0.9961, 0.5572], ["Ga", 0.6687, 0.3342, 0.557], ["Ga", 0.8319, 0.6701, 0.5596], ["Ga", 0.8371, 0.1692, 0.5574], ["N", 0.1694, 0.668, 0.5446], ["N", 0.335, 0.9977, 0.5443], ["N", 0.1686, 0.1666, 0.5457], ["N", 0.3325, 0.4988, 0.5436], ["N", 0.4984, 0.8316, 0.5432], ["N", 0.5002, 0.3308, 0.5448], ["N", 0.6667, 0.6634, 0.544], ["N", 0.8331, 0.0009, 0.5438], ["N", 0.6677, 0.166, 0.5453], ["N", 0.8353, 0.5047, 0.5459], ["N", 0.0024, 0.8335, 0.5461], ["N", 0.0021, 0.3361, 0.5442], ["Ga", 0.1672, 0.6671, 0.506], ["Ga", 0.3334, 0.9992, 0.5058], ["Ga", 0.1673, 0.1671, 0.5062], ["Ga", 0.3329, 0.5001, 0.5054], ["Ga", 0.499, 0.8331, 0.5051], ["Ga", 0.4999, 0.3327, 0.5059], ["Ga", 0.6671, 0.6656, 0.5054], ["Ga", 0.8336, 0.0009, 0.5054], ["Ga", 0.6667, 0.1662, 0.5061], ["Ga", 0.8341, 0.5014, 0.5065], ["Ga", 0.0004, 0.8328, 0.5065], ["Ga", 0.0005, 0.3342, 0.5058], ["N", 0.0, 0.5, 0.493], ["N", 0.1667, 0.8333, 0.493], ["N", 0.0, 0.0, 0.493], ["N", 0.1667, 0.3333, 0.493], ["N", 0.3333, 0.6667, 0.493], ["N", 0.3333, 0.1667, 0.493], ["N", 0.5, 0.5, 0.493], ["N", 0.6667, 0.8333, 0.493], ["N", 0.5, 0.0, 0.493], ["N", 0.6667, 0.3333, 0.493], ["N", 0.8333, 0.6667, 0.493], ["N", 0.8333, 0.1667, 0.493], ["Ga", 0.0, 0.5, 0.4541], ["Ga", 0.1667, 0.8333, 0.4541], ["Ga", 0.0, 0.0, 0.4541], ["Ga", 0.1667, 0.3333, 0.4541], ["Ga", 0.3333, 0.6667, 0.4541], ["Ga", 0.3333, 0.1667, 0.4541], ["Ga", 0.5, 0.5, 0.4541], ["Ga", 0.6667, 0.8333, 0.4541], ["Ga", 0.5, 0.0, 0.4541], ["Ga", 0.6667, 0.3333, 0.4541], ["Ga", 0.8333, 0.6667, 0.4541], ["Ga", 0.8333, 0.1667, 0.4541], ["N", 0.1667, 0.6667, 0.4414], ["N", 0.3333, 1.0, 0.4414], ["N", 0.1667, 0.1667, 0.4414], ["N", 0.3333, 0.5, 0.4414], ["N", 0.5, 0.8333, 0.4414], ["N", 0.5, 0.3333, 0.4414], ["N", 0.6667, 0.6667, 0.4414], ["N", 0.8333, 1.0, 0.4414], ["N", 0.6667, 0.1667, 0.4414], ["N", 0.8333, 0.5, 0.4414], ["N", 0.0, 0.8333, 0.4414], ["N", 1.0, 0.3333, 0.4414], ["Ga", 0.1667, 0.6667, 0.4025], ["Ga", 0.3333, 1.0, 0.4025], ["Ga", 0.1667, 0.1667, 0.4025], ["Ga", 0.3333, 0.5, 0.4025], ["Ga", 0.5, 0.8333, 0.4025], ["Ga", 0.5, 0.3333, 0.4025], ["Ga", 0.6667, 0.6667, 0.4025], ["Ga", 0.8333, 1.0, 0.4025], ["Ga", 0.6667, 0.1667, 0.4025], ["Ga", 0.8333, 0.5, 0.4025], ["Ga", 0.0, 0.8333, 0.4025], ["Ga", 1.0, 0.3333, 0.4025], ["N", 0.0, 0.5, 0.3898], ["N", 0.1667, 0.8333, 0.3898], ["N", 0.0, 0.0, 0.3898], ["N", 0.1667, 0.3333, 0.3898], ["N", 0.3333, 0.6667, 0.3898], ["N", 0.3333, 0.1667, 0.3898], ["N", 0.5, 0.5, 0.3898], ["N", 0.6667, 0.8333, 0.3898], ["N", 0.5, 0.0, 0.3898], ["N", 0.6667, 0.3333, 0.3898], ["N", 0.8333, 0.6667, 0.3898], ["N", 0.8333, 0.1667, 0.3898], ["Ga", 0.0, 0.5, 0.351], ["Ga", 0.1667, 0.8333, 0.351], ["Ga", 0.0, 0.0, 0.351], ["Ga", 0.1667, 0.3333, 0.351], ["Ga", 0.3333, 0.6667, 0.351], ["Ga", 0.3333, 0.1667, 0.351], ["Ga", 0.5, 0.5, 0.351], ["Ga", 0.6667, 0.8333, 0.351], ["Ga", 0.5, 0.0, 0.351], ["Ga", 0.6667, 0.3333, 0.351], ["Ga", 0.8333, 0.6667, 0.351], ["Ga", 0.8333, 0.1667, 0.351], ["N", 0.1667, 0.6667, 0.3382], ["N", 0.3333, 1.0, 0.3382], ["N", 0.1667, 0.1667, 0.3382], ["N", 0.3333, 0.5, 0.3382], ["N", 0.5, 0.8333, 0.3382], ["N", 0.5, 0.3333, 0.3382], ["N", 0.6667, 0.6667, 0.3382], ["N", 0.8333, 1.0, 0.3382], ["N", 0.6667, 0.1667, 0.3382], ["N", 0.8333, 0.5, 0.3382], ["N", 0.0, 0.8333, 0.3382], ["N", 1.0, 0.3333, 0.3382], ["H", 0.3333, 1.0, 0.318], ["H", 0.1667, 0.1667, 0.318], ["H", 0.3333, 0.5, 0.318], ["H", 0.5, 0.8333, 0.318], ["H", 0.6667, 0.6667, 0.318], ["H", 0.6667, 0.1667, 0.318], ["H", 0.8333, 0.5, 0.318], ["H", 0.0, 0.8333, 0.318], ["H", 1.0, 0.3333, 0.318], ["Ga", 0.9977, 0.5027, 0.9999], ["Ga", 0.1617, 0.8317, 0.0001], ["Ga", 0.9991, 0.0003, 0.0022], ["Ga", 0.1669, 0.3345, 0.0001], ["Ga", 0.3352, 0.6696, 0.9995], ["Ga", 0.3287, 0.1642, 0.0007], ["Ga", 0.5027, 0.5012, 1.0], ["Ga", 0.6722, 0.8337, 0.9994], ["Ga", 0.4997, 0.0023, 0.9985], ["Ga", 0.6627, 0.3335, 0.9997], ["Ga", 0.8334, 0.6665, 0.0012], ["Ga", 0.834, 0.1661, 0.9996], ["N", 0.1678, 0.6681, 0.0123], ["N", 0.3312, 0.9973, 0.0125], ["N", 0.1669, 0.1695, 0.0136], ["N", 0.3342, 0.5017, 0.0118], ["N", 0.5041, 0.8371, 0.0113], ["N", 0.4954, 0.3313, 0.0129], ["N", 0.667, 0.6666, 0.0137], ["N", 0.8332, 0.0014, 0.0134], ["N", 0.6679, 0.1678, 0.0118], ["N", 0.8291, 0.497, 0.0132], ["N", 0.9984, 0.8336, 0.0139], ["N", 1.0, 0.3362, 0.012], ["Ga", 0.167, 0.667, 0.0512], ["Ga", 0.3331, 0.9994, 0.0513], ["Ga", 0.1672, 0.1675, 0.0519], ["Ga", 0.3337, 0.5003, 0.051], ["Ga", 0.5011, 0.8344, 0.0507], ["Ga", 0.4994, 0.3333, 0.0514], ["Ga", 0.6668, 0.6669, 0.0517], ["Ga", 0.8328, 1.0, 0.0517], ["Ga", 0.6669, 0.1668, 0.0509], ["Ga", 0.8325, 0.4993, 0.0516], ["Ga", 0.9998, 0.8332, 0.0521], ["Ga", 0.9998, 0.3337, 0.0511], ["N", 0.0, 0.5, 0.0643], ["N", 0.1667, 0.8333, 0.0643], ["N", 0.0, 0.0, 0.0643], ["N", 0.1667, 0.3333, 0.0643], ["N", 0.3333, 0.6667, 0.0643], ["N", 0.3333, 0.1667, 0.0643], ["N", 0.5, 0.5, 0.0643], ["N", 0.6667, 0.8333, 0.0643], ["N", 0.5, 0.0, 0.0643], ["N", 0.6667, 0.3333, 0.0643], ["N", 0.8333, 0.6667, 0.0643], ["N", 0.8333, 0.1667, 0.0643], ["Ga", 0.0, 0.5, 0.1032], ["Ga", 0.1667, 0.8333, 0.1032], ["Ga", 0.0, 0.0, 0.1032], ["Ga", 0.1667, 0.3333, 0.1032], ["Ga", 0.3333, 0.6667, 0.1032], ["Ga", 0.3333, 0.1667, 0.1032], ["Ga", 0.5, 0.5, 0.1032], ["Ga", 0.6667, 0.8333, 0.1032], ["Ga", 0.5, 0.0, 0.1032], ["Ga", 0.6667, 0.3333, 0.1032], ["Ga", 0.8333, 0.6667, 0.1032], ["Ga", 0.8333, 0.1667, 0.1032], ["N", 0.1667, 0.6667, 0.1159], ["N", 0.3333, 1.0, 0.1159], ["N", 0.1667, 0.1667, 0.1159], ["N", 0.3333, 0.5, 0.1159], ["N", 0.5, 0.8333, 0.1159], ["N", 0.5, 0.3333, 0.1159], ["N", 0.6667, 0.6667, 0.1159], ["N", 0.8333, 1.0, 0.1159], ["N", 0.6667, 0.1667, 0.1159], ["N", 0.8333, 0.5, 0.1159], ["N", 0.0, 0.8333, 0.1159], ["N", 1.0, 0.3333, 0.1159], ["Ga", 0.1667, 0.6667, 0.1548], ["Ga", 0.3333, 1.0, 0.1548], ["Ga", 0.1667, 0.1667, 0.1548], ["Ga", 0.3333, 0.5, 0.1548], ["Ga", 0.5, 0.8333, 0.1548], ["Ga", 0.5, 0.3333, 0.1548], ["Ga", 0.6667, 0.6667, 0.1548], ["Ga", 0.8333, 1.0, 0.1548], ["Ga", 0.6667, 0.1667, 0.1548], ["Ga", 0.8333, 0.5, 0.1548], ["Ga", 0.0, 0.8333, 0.1548], ["Ga", 1.0, 0.3333, 0.1548], ["N", 0.0, 0.5, 0.1675], ["N", 0.1667, 0.8333, 0.1675], ["N", 0.0, 0.0, 0.1675], ["N", 0.1667, 0.3333, 0.1675], ["N", 0.3333, 0.6667, 0.1675], ["N", 0.3333, 0.1667, 0.1675], ["N", 0.5, 0.5, 0.1675], ["N", 0.6667, 0.8333, 0.1675], ["N", 0.5, 0.0, 0.1675], ["N", 0.6667, 0.3333, 0.1675], ["N", 0.8333, 0.6667, 0.1675], ["N", 0.8333, 0.1667, 0.1675], ["Ga", 0.0, 0.5, 0.2064], ["Ga", 0.1667, 0.8333, 0.2064], ["Ga", 0.0, 0.0, 0.2064], ["Ga", 0.1667, 0.3333, 0.2064], ["Ga", 0.3333, 0.6667, 0.2064], ["Ga", 0.3333, 0.1667, 0.2064], ["Ga", 0.5, 0.5, 0.2064], ["Ga", 0.6667, 0.8333, 0.2064], ["Ga", 0.5, 0.0, 0.2064], ["Ga", 0.6667, 0.3333, 0.2064], ["Ga", 0.8333, 0.6667, 0.2064], ["Ga", 0.8333, 0.1667, 0.2064], ["N", 0.1667, 0.6667, 0.2191], ["N", 0.3333, 1.0, 0.2191], ["N", 0.1667, 0.1667, 0.2191], ["N", 0.3333, 0.5, 0.2191], ["N", 0.5, 0.8333, 0.2191], ["N", 0.5, 0.3333, 0.2191], ["N", 0.6667, 0.6667, 0.2191], ["N", 0.8333, 1.0, 0.2191], ["N", 0.6667, 0.1667, 0.2191], ["N", 0.8333, 0.5, 0.2191], ["N", 0.0, 0.8333, 0.2191], ["N", 1.0, 0.3333, 0.2191], ["H", 0.3333, 1.0, 0.2393], ["H", 0.1667, 0.1667, 0.2393], ["H", 0.3333, 0.5, 0.2393], ["H", 0.5, 0.8333, 0.2393], ["H", 0.6667, 0.6667, 0.2393], ["H", 0.6667, 0.1667, 0.2393], ["H", 0.8333, 0.5, 0.2393], ["H", 0.0, 0.8333, 0.2393], ["H", 1.0, 0.3333, 0.2393], ["O", 0.4908, 0.9647, 0.5937], ["O", 0.9508, 0.1145, 0.8499], ["O", 0.1281, 0.1351, 0.6905], ["O", 0.8926, 0.4525, 0.8176], ["O", 0.1836, 0.6936, 0.8679], ["O", 0.1585, 0.6627, 0.9228], ["O", 0.8177, 0.71, 0.5958], ["Nb", 0.6608, 0.6663, 0.9428], ["O", 0.1872, 0.2628, 0.8775], ["Nb", 0.4849, 0.3872, 0.6717], ["O", 0.8008, 0.1871, 0.8773], ["O", 0.7781, 0.6377, 0.9189], ["Nb", 0.9518, 0.6298, 0.9384], ["O", 0.0379, 0.849, 0.6916], ["O", 0.4101, 0.2924, 0.9191], ["O", 0.1717, 0.4915, 0.633], ["O", 0.1284, 0.6935, 0.8146], ["Nb", 0.4908, 0.1722, 0.9422], ["O", 0.9985, 0.2585, 0.9117], ["Nb", 0.2348, 0.8391, 0.8963], ["O", 0.3485, 0.6611, 0.5935], ["O", 0.7579, 0.3612, 0.7664], ["O", 0.4688, 0.651, 0.6352], ["Nb", 0.0446, 0.2113, 0.8151], ["O", 0.2132, 0.9517, 0.782], ["Nb", 0.0025, 0.2702, 0.8724], ["O", 0.6092, 0.2026, 0.9126], ["O", 0.5358, 0.5193, 0.9641], ["O", 0.6862, 0.9141, 0.6339], ["O", 0.2774, 0.4861, 0.9121], ["Nb", 0.1423, 0.7614, 0.7801], ["O", 0.4023, 0.8314, 0.9052], ["O", 0.7008, 0.4071, 0.8695], ["O", 0.6176, 0.3134, 0.9639], ["O", 0.8715, 0.4631, 0.9176], ["O", 0.8377, 0.6604, 0.9649], ["O", 0.0979, 0.0671, 0.8142], ["O", 0.4348, 0.228, 0.6866], ["O", 0.0456, 0.6652, 0.6426], ["O", 0.0696, 0.4821, 0.7689], ["Sr", 0.9998, 0.9375, 0.8716], ["Nb", 0.5162, 0.553, 0.7245], ["O", 0.3611, 0.3631, 0.6414], ["O", 0.313, 0.008, 0.9227], ["O", 0.7128, 0.8238, 0.9644], ["O", 0.3483, 0.8242, 0.6337], ["O", 0.4952, 0.0332, 0.9624], ["Nb", 0.1504, 0.9843, 0.9419], ["O", 0.412, 0.2377, 0.7948], ["O", 0.1006, 0.3666, 0.8371], ["O", 0.8534, 0.3235, 0.6389], ["O", 0.3419, 0.1222, 0.5933], ["O", 0.9114, 0.8833, 0.6466], ["Nb", 0.0002, 0.3004, 0.6201], ["Nb", 0.1958, 0.5629, 0.738], ["O", 0.8569, 0.1522, 0.9632], ["Nb", 0.0284, 0.5935, 0.8469], ["Nb", 0.345, 0.9989, 0.6176], ["O", 0.0693, 0.0652, 0.9193], ["Nb", 0.5138, 0.8229, 0.6177], ["O", 0.647, 0.4212, 0.6483], ["O", 0.6494, 0.8202, 0.5902], ["O", 0.6698, 0.6297, 0.7456], ["O", 0.1723, 0.3498, 0.5941], ["O", 0.1954, 0.8316, 0.5954], ["O", 0.8924, 0.1998, 0.7949], ["Nb", 0.2326, 0.2641, 0.7189], ["O", 0.9874, 0.5331, 0.9645], ["O", 0.3087, 0.1348, 0.9638], ["O", 0.6782, 0.3403, 0.5936], ["O", 0.0247, 0.524, 0.5938], ["O", 0.5238, 0.1268, 0.6348], ["O", 0.1991, 0.137, 0.7465], ["O", 0.1531, 0.317, 0.963], ["O", 0.625, 0.5411, 0.6946], ["O", 0.421, 0.3814, 0.7413], ["Nb", 0.6827, 0.3028, 0.6286], ["O", 0.9756, 0.6876, 0.7639], ["O", 0.4976, 0.4888, 0.874], ["O", 0.4658, 0.4816, 0.5918], ["O", 0.1859, 0.2895, 0.7891], ["O", 0.0239, 0.0232, 0.966], ["Nb", 0.8223, 0.8616, 0.613], ["O", 0.265, 0.7361, 0.7577], ["Nb", 0.3401, 0.669, 0.9267], ["Sr", 0.6162, 0.4587, 0.784], ["O", 0.7532, 0.7669, 0.8685], ["O", 0.9717, 0.4326, 0.8709], ["O", 0.1193, 0.8283, 0.964], ["O", 0.0176, 0.1804, 0.6394], ["O", 0.3463, 0.6812, 0.9631], ["Nb", 0.7662, 0.3263, 0.892], ["O", 0.9204, 0.6651, 0.8567], ["O", 0.8721, 0.196, 0.593], ["O", 0.1456, 0.3567, 0.7298], ["O", 0.6633, 0.576, 0.8252], ["O", 0.091, 0.5836, 0.7145], ["Nb", 0.1536, 0.6542, 0.6196], ["O", 0.3917, 0.625, 0.7287], ["O", 0.9616, 0.9951, 0.5932], ["O", 0.3585, 0.4212, 0.6944], ["O", 0.0565, 0.8175, 0.9152], ["Nb", 0.0761, 0.9779, 0.6678], ["Nb", 0.8969, 0.3724, 0.7862], ["Nb", 0.3436, 0.4798, 0.6168], ["O", 0.2252, 0.9489, 0.8717], ["Nb", 0.3501, 0.3794, 0.8964], ["O", 0.2238, 0.9976, 0.6448], ["Sr", 0.887, 0.6382, 0.7187], ["Nb", 0.0104, 0.1778, 0.9439], ["O", 0.5297, 0.6831, 0.9221], ["Nb", 0.6928, 0.5901, 0.8601], ["Nb", 0.2365, 0.1395, 0.7851]]}, "definitions": "The barrier for holes is the channel's valence edge less the insulator's, and that for electrons is the insulator's conduction edge less the channel's. By our own rule, the glass's valence edge passes over one filled level for every 20 anions, which in oxides usually puts it 0.2 to 0.7 eV under the highest, and with nitrogen can put it further. Its conduction edge passes over up to as many empty levels that are spread over fewer than ten atoms.", "run_times": ["r²SCAN and HSE06 on the channel's crystal (4 atoms): 11 s on 16 vCPUs (Intel Xeon).", "melt, quench and vibrations of the glass with PET-MAD, 6 runs (97 atoms): 1,861 to 2,448 s each on 4 vCPUs (AMD EPYC).", "r²SCAN relaxation of the glass in the DFT code, 6 runs (97 atoms): 264 to 1,268 s each on 16 vCPUs (AMD EPYC, Intel Xeon).", "levels of the glass in the DFT code, once with HSE06 and twice with dielectric-dependent PBE0, 6 runs (97 atoms): 247 to 549 s each on 16 vCPUs (AMD EPYC).", "melt and quench of the insulator on the channel with PET-MAD, 10 runs (281 atoms): 1,310 to 5,133 s each on 16 vCPUs (AMD EPYC).", "r²SCAN relaxation of the stack in the DFT code, 10 runs (371 atoms): 496 to 934 s each on 16 vCPUs (AMD EPYC, Intel Xeon)."]}